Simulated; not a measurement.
{"formula": "LaFe2Al9", "space_group": "P6/mmm", "property": "magnetic moments under pressure", "method": {"name": "r²SCAN, from cells of slightly less and more volume with the shape and atoms relaxed, at 0 K", "program": "dft", "known_error": "In our tests of r²SCAN on three strongly magnetic metals, the net moment's fall with pressure was within 12% of the measured one in two of them, but three times too small in YFe₂, and in 29 crystals whose d ln m/d ln V was 1 or more, another meta-GGA found no magnetic order in half, and typically differed by a factor of two in the rest."}, "notes": ["The remaining notes are on the crystal's structure and ground state.", "r²SCAN puts the magnetic metals Cr, Fe and Co too low in energy beside many of their compounds, so one that has been made can seem unstable, most of all where that element is among its competing phases.", "r²SCAN can give a metal moments that are too large, or that the real one lacks, and can choose the wrong order."], "values": {"log_moment_slope_with_log_volume": 4.8, "hydrostatic_bulk_modulus_GPa": 92.5}, "structure": {"cell": {"a": 7.854, "c": 3.888}, "sites": [["La", "1a", 0, 0, 0], ["Fe", "2c", "1/3", "2/3", 0], ["Al", "3f", 0.5, 0, 0], ["Al", "6m", 0.2137, 0.4274, 0.5]], "relaxed_in": "r²SCAN", "starting_structure": "a calculated one from the Open Quantum Materials Database"}, "ground_state": {"method": "r²SCAN", "program": "dft", "energy_above_hull_meV_per_atom": 33, "magnetic_order": "antiferromagnetic"}, "notes_on_the_results": {"notes": ["With 2% less and more volume (steps of 0.02 in ln V), and the shape and atoms relaxed, in the same magnetic order, the pressure changes by +1.93 and −1.77 GPa, which is a bulk modulus of 92.5 GPa. Each 1% of volume changes a by 0.32% and c by 0.36%.", "The integral of the spin density's size, which is 0.22 μB per atom, changes by −9.55% when squeezed and by +9.66% when stretched, so d ln m/d ln V is 4.80."]}, "run_times": {"this_property": ["r²SCAN relaxation in a fixed cell, 5 runs (24 atoms, 7×7×7 k-mesh, spin-polarised): from 19 s (1 step) to 44 s (3 steps) on 16 vCPUs (AMD EPYC), summing to 2.4 min."]}}